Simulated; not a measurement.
{"formula": "CsTlGeBr4", "space_group": "I4mm", "property": "electric field gradients and quadrupole couplings", "method": {"name": "r²SCAN+rVV10", "program": "dft", "known_error": "In our tests on 74 crystals, 83 quadrupole couplings of various elements lay typically 10% from the measured ones, and within 25% four times in five, though small ones can be far off."}, "notes": ["The gradients are for atoms at rest. Vzz is the tensor's principal value of largest size. A coupling is the size of eQVzz/h, for the isotope's tabulated quadrupole moment Q (Stone, IAEA, INDC(NDS)-0833, 2021). A site's number counts its element's sites in the structure's order.", "Spin–orbit coupling is left out, which can move the gradients at and beside Tl. In our tests it moved some heavy elements' by next to nothing, and Bi's in Bi₂Se₃ by over half.", "We haven't compared a gradient at Tl with measurement, so the known error doesn't cover it.", "The remaining notes are on the crystal's structure and ground state.", "Without spin–orbit coupling, the gap in r²SCAN+rVV10 of a halide of Tl or Pb is typically about 10% too narrow."], "structure": {"cell": {"a": 5.415, "c": 17.155}, "sites": [["Cs", "2a", 0, 0, 0], ["Tl", "2a", 0, 0, 0.2827], ["Ge", "2a", 0, 0, 0.6473], ["Br", "2a", 0, 0, 0.4659], ["Br", "2a", 0, 0, 0.7988], ["Br", "4b", 0, 0.5, 0.1467]], "relaxed_in": "r²SCAN+rVV10", "starting_structure": "a calculated one from the Alexandria database"}, "values": {"sites": {"Cs": {"Vzz_1e21_V_per_m2": -0.71, "asymmetry": 0.0, "isotope": "133Cs", "quadrupole_coupling_size_MHz": 0.059, "highest_NQR_line_MHz": 0.013}, "Tl": {"Vzz_1e21_V_per_m2": -14.5, "asymmetry": 0.0}, "Ge": {"Vzz_1e21_V_per_m2": -0.59, "asymmetry": 0.0, "isotope": "73Ge", "quadrupole_coupling_size_MHz": 2.78, "highest_NQR_line_MHz": 0.463}, "Br1": {"Vzz_1e21_V_per_m2": 11.7, "asymmetry": 0.0, "Vzz_axis": "along c (along its bonds to Ge and Tl)", "isotope": "79Br", "quadrupole_coupling_size_MHz": 87.5, "highest_NQR_line_MHz": 43.7}, "Br2": {"Vzz_1e21_V_per_m2": 20.9, "asymmetry": 0.0, "Vzz_axis": "along c (towards a neighbouring Ge)", "isotope": "79Br", "quadrupole_coupling_size_MHz": 156, "highest_NQR_line_MHz": 78.1}, "Br3": {"Vzz_1e21_V_per_m2": 27.9, "asymmetry": 0.09, "Vzz_axis": "at right angles to c (towards a neighbouring Ge)", "isotope": "79Br", "quadrupole_coupling_size_MHz": 208, "highest_NQR_line_MHz": 104}}}, "ground_state": {"method": "r²SCAN+rVV10", "program": "dft", "energy_above_hull_meV_per_atom": 54, "magnetic_order": "none"}, "notes_on_the_results": {"notes": ["By Löwdin's projections, Br1's p orbital along the axis of Vzz holds 1.72 electrons, and the two across it 1.86 each on average; Br2's p orbital along the axis of Vzz holds 1.61 electrons, and the two across it 1.87 each on average; Br3's p orbital along the axis of Vzz holds 1.57 electrons, and the two across it 1.86 each on average. These counts move charge from anions to cations, so they compare only between sites with like neighbours, and to about 0.03 electron. In our tests such counts followed large changes of a gradient, but not always those of about 10%."]}, "run_times": {"this_property": ["r²SCAN+rVV10 single point with electric field gradients (7 atoms, 147 k-points): 26 s on 4 vCPUs (Intel Xeon).", "r²SCAN+rVV10 single point (7 atoms, 147 k-points): 30 s on 4 vCPUs (Intel Xeon).", "Together these used 3.7 vCPU-minutes."]}}